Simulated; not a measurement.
{"formula": "Ti2PdSi2", "space_group": "P4/mbm", "property": "optical response and colour of a metal", "method": {"name": "r²SCAN", "program": "dft", "known_error": "In our tests on 21 metals, its reflectance near 633 nm missed the measured one by 4 percentage points in the median, but by 19 to 28 in copper, TiN and AuAl₂, and in an earlier test by 38 in VN."}, "notes": ["The spectrum is that of independent particles, without local fields or spin–orbit coupling. The free electrons' damping isn't calculated, but taken as 0.1 eV. The transitions between bands are smeared by 0.1 eV, and their lifetimes, which would smooth peaks and dips, are left out.", "A reflectance is a flat surface's at normal incidence, and the colour is that of its mirror reflection in daylight. They and ε are means over polarisations. The film is free-standing and has that mean ε, and the sunlight is AM1.5G. The sphere is far smaller than the wavelength, and a value for a range is a mean over photon energy.", "The lowest plasmon is taken as the first energy at which ε₁ rises through zero with an ε₂ under 2, or under 5 if that zero is sharp. The strongest peak of energy loss can lie far higher. Over 8 eV ε₁ often grazes zero, so the plasmon can be many eV wide, and another zero could have counted. Its energy hasn't been tested against measurement."], "values": {"unscreened_plasma_energy_of_free_electrons_eV": 2.23, "least_unscreened_plasma_energy_over_polarisations_eV": 1.97, "polarisation_of_plasmon_and_onset": "across c", "lowest_plasmon_eV": 18.91, "interband_onset_eV": null, "reflectance_percent": {"450 nm": 46, "550 nm": 48, "633 nm": 52, "650 nm": 53}, "permittivity_at_633_nm": {"ε1": 2.0, "ε2": 20}, "interband_ε2": {"0.5 eV": 55, "0.75 eV": 39, "1 eV": 44, "1.25 eV": 28, "1.5 eV": 24, "2 eV": 19, "3 eV": 13, "5 eV": 10}, "colour_CIELAB": {"L*": 75, "a*": 2, "b*": 4, "C*": 4}, "sunlight_absorbed_by_an_opaque_piece_percent": 47, "daylight_through_a_10_nm_film_percent": 26, "width_of_hyperbolic_range_eV": 0.0, "absorption_of_a_small_sphere_in_water_um2_per_um3": {"400 to 700 nm": 14, "700 to 1350 nm": 4.9}, "mean_interband_ε2_from_800_to_2500_nm": 37}, "structure": {"cell": {"a": 6.237, "c": 3.783}, "sites": [["Ti", "4g", 0.1688, 0.6688, 0], ["Pd", "2b", 0, 0, 0.5], ["Si", "4h", 0.3683, 0.8683, 0.5]], "relaxed_in": "r²SCAN", "starting_structure": "a calculated one from the Alexandria database"}, "ground_state": {"method": "r²SCAN", "program": "dft", "energy_above_hull_meV_per_atom": 33, "magnetic_order": "none"}, "notes_on_the_results": {"notes": ["The free electrons' plasma energy is 2.23 eV (2.3 across c and 2.0 along c). The plasmon is given for light polarised across c, where the crystal conducts best. That polarisation's ε₁ first rises through zero at 0.29 eV, but with an ε₂ of 65 that is too damped to count as a plasmon. The lowest zero that is sharp, or has little loss, is the plasmon at 18.91 eV.", "Up to 8 eV, the mean ε₂ of the transitions between bands has local peaks of 55 at 0.5 eV and 9.9 at 6.0 eV. For light polarised across c, the ε₂ of the transitions between bands is already over 1 at 0.3 eV, the lowest energy that is looked at, so no onset is given. A clear window, in which it stays under 1 just above the plasmon, is looked for only where the plasmon lies under 5 eV.", "At 633 nm, depending on the polarisation, it reflects 53% across c and 50% along c, a contrast of 3 points.", "The absorption of a small sphere of it in water has no strong, clear peak between 0.5 and 5 eV, but rises to 50 μm² per μm³ by 5 eV. The sphere's plasmon needs ε₁ near −3.5 and a small ε₂.", "From 5.94 eV to 6.54 eV, ε₁ is negative for one polarisation and positive for another, and that is the widest of several such stretches. But to count as hyperbolic it has to be larger in size than ε₂ in both, and no such range is 0.05 eV wide. Within that stretch it comes nearest at 6.06 eV, where ε is 1.6 + 9.6i across c and −1.7 + 10i along c."]}, "run_times": {"this_property": ["r²SCAN single point with independent-particle optics (10 atoms, 400 k-points, 200-point k-mesh for the optics, 128 bands, k·p interpolation between the k-points): 75 s on 4 vCPUs (AMD EPYC)."]}}